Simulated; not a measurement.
{"formula": "RbBiSiTe4", "space_group": "P2_1/m", "property": "Bader charges", "method": {"name": "r²SCAN+rVV10, with Bader's analysis of the density", "program": "our DFT code", "known_error": "In our tests on over 100 crystals, our DFT code's and VASP's mean charges of an element differed by 0.01 e in the median, and by about 0.3 e at most, in perchlorates, where our DFT code's match a calculation with all the electrons."}, "notes": ["Sites are numbered by element in the order of the structure's list, and are given only where an element's atoms differ by 0.05 e or more.", "A Bader charge is not an oxidation state: in a salt it's usually smaller, and in an alloy it also counts how the atoms share the space.", "Our own script averages the atoms' charges, and gives any maximum of the density on a bond between two like atoms of a non-metal or metalloid to those atoms.", "The values leave out spin–orbit coupling.", "The remaining notes are on the crystal's structure and ground state.", "The ground state's two gaps alone don't show whether spin–orbit coupling has inverted the bands.", "Without spin–orbit coupling, the gap in r²SCAN+rVV10 of a compound of Pb, Bi or Po can be far wider than the real one, as it is in PbTe and Bi₂Te₃.", "With spin–orbit coupling a gap in r²SCAN+rVV10 is usually too narrow, unless the bands are inverted, so it needn't be nearer the real one than the gap without."], "values": {"mean_charges_e": {"Rb": 0.81, "Bi": 0.9, "Si": 0.99, "Te": -0.67}, "charges_of_unlike_sites_e": {"Te1": -0.66, "Te2": -0.76, "Te3": -0.64}, "mean_basin_volumes_Å3": {"Rb": 30.5, "Bi": 26.8, "Si": 14.7, "Te": 45.4}}, "structure": {"cell": {"a": 7.162, "b": 7.604, "c": 9.884, "beta": 109.46}, "sites": [["Rb", "2e", 0.2474, 0.25, 0.059], ["Bi", "2e", 0.2284, 0.25, 0.5437], ["Si", "2e", 0.7855, 0.25, 0.6756], ["Te", "2e", 0.5665, 0.25, 0.4199], ["Te", "2e", 0.5851, 0.25, 0.838], ["Te", "4f", 0.0208, 0.5063, 0.7194]], "relaxed_in": "r²SCAN+rVV10", "starting_structure": "a calculated one from the Alexandria database"}, "ground_state": {"method": "r²SCAN+rVV10", "program": "our DFT code", "energy_above_hull_meV_per_atom": 46, "magnetic_order": "none"}, "run_times": {"this_property": ["Our DFT code, r²SCAN+rVV10 single point with Bader charges (14 atoms, 72 k-points): 28 s on 16 vCPUs (Intel Xeon)."]}}